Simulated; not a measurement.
{"formula": "Ba6InN", "space_group": "C2/m", "property": "Bader charges", "method": {"name": "r²SCAN+rVV10, with Bader's analysis of the density", "program": "our DFT code", "known_error": "In our tests on over 100 crystals, our DFT code's and VASP's mean charges of an element differed by 0.01 e in the median, and by about 0.3 e at most, in perchlorates, where our DFT code's match a calculation with all the electrons."}, "notes": ["Sites are numbered by element in the order of the structure's list, and are given only where an element's atoms differ by 0.05 e or more.", "A Bader charge is not an oxidation state: in a salt it's usually smaller, and in an alloy it also counts how the atoms share the space.", "Our own script averages the atoms' charges, and gives any maximum of the density on a bond between two like atoms of a non-metal or metalloid to those atoms.", "The remaining notes are on the crystal's structure and ground state.", "r²SCAN+rVV10 can give a metal moments that are too large, or that the real one lacks, and can choose the wrong order."], "caution": "Some of these results are doubtful; see the notes after them.", "structure": {"cell": {"a": 9.111, "b": 10.909, "c": 7.079, "beta": 106.38}, "sites": [["Ba", "4i", 0.2189, 0, 0.5663], ["Ba", "8j", 0.11, 0.3301, 0.7808], ["In", "2a", 0, 0, 0], ["N", "2d", 0, 0.5, 0.5]], "relaxed_in": "r²SCAN+rVV10", "starting_structure": "a calculated one from the Alexandria database"}, "values": {"mean_charges_e": null}, "ground_state": {"method": "r²SCAN+rVV10", "program": "our DFT code", "energy_above_hull_meV_per_atom": 55, "magnetic_order": "ferromagnetic", "kind_of_order_is_decided_in_this_method": false}, "notes_on_the_results": {"notes": ["A run for this analysis departs from the ground state's: a moment differs by 3.97 μB. So one of the two isn't converged, or they are in different states. For that reason its figures, which follow, don't count as the crystal's values.", "Bader charges, in e, as each element's mean: Ba +0.65, In −2.02 and N −1.84.", "The density has maxima away from the nuclei, whose 0.06 electrons per formula unit belong to no atom.", "Where an element's atoms differ, their charges by site are: Ba1 +0.73 and Ba2 +0.62.", "The atoms' regions have mean volumes, in Å³, of: Ba 41.8, In 66.6 and N 18.7.", "The remaining notes are on the crystal's structure and ground state.", "The crystal's structure is within 0.1 Å of space group R-3m.", "The crystal's strongest bonds, judged by their lengths, formed layers before its relaxation, and now form a three-dimensional network.", "The magnetic order is undecided, since a rougher run with opposed spins, which are slight within the atomic spheres, ended near or below parallel spins and wasn't followed up."]}, "run_times": {"this_property": ["Our DFT code, r²SCAN+rVV10 single point with Bader charges (8 atoms, 270 k-points, spin-polarised): 10 min on 16 vCPUs (Intel Xeon)."]}}